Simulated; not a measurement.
{"formula": "Tm2CdS4", "space_group": "Fd-3m", "property": "effective masses", "method": {"name": "r²SCAN without spin–orbit coupling or phonons, as the bare bands' conductivity masses, averaged over each edge's carriers at 300 K", "program": "Our DFT code and BoltzTraP2 26.3.1", "known_error": "We have no test with 4f electrons in the core, and in our tests against HSE06 with spin–orbit coupling, r²SCAN's mean masses were 8% off for the electrons of 12 semiconductors and 13% off for the holes of nine, which were mostly too light."}, "notes": ["The distance to the next band is the least at one k-point, among the states within 0.1 eV of the edge.", "Real 4f levels, which are left out, can lie within the gap, and then take the place of a band edge.", "Spin–orbit coupling splits a degenerate valence top, and in our tests on nine cubic crystals made the holes' density-of-states mass 1.8 times lighter.", "The remaining notes are on the crystal's structure and ground state.", "Tm is calculated as trivalent, with its 4f electrons held in the core, so their moment and levels are left out. Its PAW file is pslibrary's, regenerated with an added f projector that was set by agreement with VASP.", "The gap in r²SCAN is typically 20 to 30% too narrow, by our tests."], "caution": "The crystal's structure or ground state is in some doubt; see the notes after the results.", "structure": {"origin_choice": 2, "cell": {"a": 11.11}, "sites": [["Tm", "16c", 0, 0, 0], ["Cd", "8b", 0.375, 0.375, 0.375], ["S", "32e", 0.2421, 0.2421, 0.2421]], "relaxed_in": "r²SCAN", "starting_structure": "a calculated one from the Materials Project"}, "values": {"electron_mass_mₑ": 0.27, "electron_density_of_states_mass_mₑ": 0.26, "effective_density_of_conduction_states_at_300_K_per_cm3": 3.4e+18, "conduction_bottom_at": "Γ", "distance_to_the_next_conduction_band_eV": 1.15, "hole_mass_mₑ": 1.0, "hole_density_of_states_mass_mₑ": 2.6, "effective_density_of_valence_states_at_300_K_per_cm3": 1.1e+20, "valence_top_at": "Γ", "distance_to_the_next_valence_band_eV": 0.0}, "ground_state": {"method": "r²SCAN", "program": "our DFT code", "energy_above_hull_meV_per_atom": 0, "magnetic_order_without_4f_moments": "none"}, "notes_on_the_results": {"notes": ["Three bands meet at the valence top.", "The remaining notes are on the crystal's structure and ground state.", "Learned potentials relaxed some other structures of this formula and put them higher, and DFT didn't calculate them, so one may still be lower."]}, "run_times": {"this_property": ["Our DFT code, r²SCAN single point with band energies, 2 runs (14 atoms, 3×3×3 k-mesh): 7 s (bands at 16 k-points) and 14 s (bands at 40 k-points) on 4 vCPUs (AMD EPYC).", "Our DFT code, r²SCAN single point with band energies, 4 runs (14 atoms, 3×3×3 k-mesh): from 5 s (bands at 64 k-points) to 22 s (bands at 320 k-points) on 16 vCPUs (AMD EPYC), summing to 51 s.", "BoltzTraP2, band interpolation and Boltzmann transport (14 atoms, 4 bands, 202 irreducible k-points): 7 s on 4 vCPUs (AMD EPYC).", "Together these used 15 vCPU-minutes."]}}